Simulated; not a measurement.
{"formula": "Nb2V5Mo4", "space_group": "P-1", "property": "plasma frequency and Fermi velocity", "method": {"name": "r²SCAN", "program": "The DFT code and BoltzTraP2 26.3.1", "known_error": "In our tests on 28 metals, its plasma frequencies missed the measured ones by 13% in the median and were mostly too high, most of all in the magnets Fe and FeSn, at 1.7 and 2.6 times the measured."}, "notes": ["BoltzTraP2 interpolated the bands from 14522 irreducible k-points. The sums over the Fermi surface are at 300 K, without spin–orbit coupling. The plasma frequency is Drude's, unscreened. All electrons are taken to have one mean free path λ, which isn't calculated. Correlations that make electrons heavier are left out."], "values": {"plasma_frequency_eV": 5.41, "rms_fermi_velocity_1e5_m_per_s": 4.11, "resistivity_times_mean_free_path_1e-16_ohm_m2": 7.77, "lowest_plasma_frequency_eV": 4.8, "highest_plasma_frequency_eV": 5.96, "resistivity_times_mean_free_path_along_best_axis_1e-16_ohm_m2": 6.2, "resistivity_times_mean_free_path_along_worst_axis_1e-16_ohm_m2": 9.74}, "structure": {"cell": {"a": 2.743, "b": 6.641, "c": 9.158, "alpha": 92.29, "beta": 95.2, "gamma": 97.5}, "sites": [["Nb", "2i", 0.0874, 0.8152, 0.4502], ["V", "1a", 0, 0, 0], ["V", "2i", 0.381, 0.2707, 0.8263], ["V", "2i", 0.4446, 0.0868, 0.2597], ["Mo", "2i", 0.1868, 0.6421, 0.9141], ["Mo", "2i", 0.2621, 0.4499, 0.3544]], "relaxed_in": "r²SCAN", "starting_structure": "a calculated one from the Alexandria database"}, "ground_state": {"method": "r²SCAN", "program": "dft", "energy_above_hull_meV_per_atom": 72, "magnetic_order": "none"}, "notes_on_the_results": {"notes": ["The plasma frequency is 5.96 eV at 17° from a, 5.42 at 16° from the normal to the ac plane and 4.80 at 6° from the normal to the ab plane, with a root mean square of 5.41. On their own k-mesh, these sums have 1.00 states per eV and atom at the Fermi level.", "The resistivity times λ is 6.20 × 10⁻¹⁶ Ω m² at 10° from a, 8.17 at 10° from the normal to the ac plane and 9.74 at 5° from the normal to the ab plane, with a harmonic mean of 7.77."]}, "run_times": {"this_property": ["r²SCAN single point with band energies, 26 runs (11 atoms, 280 k-points): from 11 s (bands at 254 k-points) to 52 s (bands at 1,117 k-points) on 16 vCPUs (AMD EPYC), summing to 13 min.", "BoltzTraP2, band interpolation and Boltzmann transport, 3 runs (11 atoms, 11 bands): from 5 s (254 irreducible k-points) to 18 s (1,783 irreducible k-points) on 4 vCPUs (Intel Xeon), summing to 31 s.", "BoltzTraP2, band interpolation and Boltzmann transport, 2 runs (11 atoms, 11 bands): 52 s (4,936 irreducible k-points) and 9.8 min (14,522 irreducible k-points) on 32 vCPUs (Intel Xeon).", "Together these used 9.1 vCPU-hours."]}}